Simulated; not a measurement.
{"formula": "Rh2O3", "space_group": "Pbcn", "property": "self-trapping of a carrier as a small polaron", "of": {"carrier": "hole"}, "method": {"name": "r²SCAN supercell at one k-point, searched from several distortions in PBEsol, with the carrier's self-interaction avoided by taking its energy from an orbital of the distorted, neutral cell and its forces from a run with a twentieth of it", "program": "VASP 6.6.1, with our DFT code for the permittivities", "known_error": "In 34 cases in oxides and halides, of which only three were free holes, it agreed with measurement on whether a carrier traps itself."}, "notes": ["The remaining notes are on the crystal's structure and ground state.", "The measured crystal that matches it was made under high pressure, and may be only metastable at normal pressure."], "caution": "Some of these results are doubtful; see the notes after them.", "values": {"trapping_energy_eV": 0.0}, "structure": {"cell": {"a": 7.265, "b": 5.183, "c": 5.389}, "sites": [["Rh", "8d", 0.1063, 0.2497, 0.0308], ["O", "4c", 0, 0.5511, 0.25], ["O", "8d", 0.1512, 0.1062, 0.3872]], "relaxed_in": "r²SCAN", "starting_structure": "a measured one from the Crystallography Open Database"}, "ground_state": {"method": "r²SCAN", "program": "our DFT code", "energy_above_hull_meV_per_atom": 0, "magnetic_order": "none"}, "notes_on_the_results": {"notes": ["The supercell has 80 atoms, and its images lie 10.4 Å apart. In that cell, at one mean-value k-point, away from Γ, VASP relaxed six starting distortions with PBEsol, in which none bound the hole, and then the likeliest of them with r²SCAN. In r²SCAN, at that k-point, the undistorted cell's highest filled orbital is 77% on Rh and 23% on O, counting only what lies within spheres about the atoms.", "No self-trapped hole was found. From the likeliest starting structure it spread too far to count as localised in both functionals, even when the forces that it exerts on the atoms were artificially increased. So the trapping energy is given as 0. A large polaron, wider than the cell, isn't ruled out.", "A starting distortion around a single atom was calculated for Rh and O. Much of the valence-band top lies on Rh.", "The remaining notes are on the crystal's structure and ground state.", "In our tests on compounds of Rh, Ir, Pd, Pt or Au with oxygen or a halogen, so narrow a gap in r²SCAN was typically 45 to 65% narrower than HSE06's, which may itself be too wide."]}, "run_times": {"this_property": ["Our DFT code, r²SCAN single point (20 atoms, 54 k-points): 7 s on 4 vCPUs (AMD EPYC).", "Our DFT code, r²SCAN DFPT Γ-point phonons, permittivity and Born charges with their ground state (20 atoms, 120 k-points, further k-points of its own for the field's response): 73 s on 16 vCPUs (AMD EPYC).", "pydefect, finite-size charge corrections: 3 s on 4 vCPUs (AMD EPYC)."]}}